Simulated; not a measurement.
{"formula": "Y2ScCBi", "space_group": "P4/mmm", "property": "optical response and colour of a metal", "method": {"name": "r²SCAN", "program": "dft", "known_error": "In our tests on 21 metals, its reflectance near 633 nm missed the measured one by 4 percentage points in the median, but by 19 to 28 in copper, TiN and AuAl₂, and in an earlier test by 38 in VN."}, "notes": ["The spectrum is that of independent particles, without local fields or spin–orbit coupling. The free electrons' damping isn't calculated, but taken as 0.1 eV. The transitions between bands are smeared by 0.1 eV, and their lifetimes, which would smooth peaks and dips, are left out.", "A reflectance is a flat surface's at normal incidence, and the colour is that of its mirror reflection in daylight. They and ε are means over polarisations. The film is free-standing and has that mean ε, and the sunlight is AM1.5G. The sphere is far smaller than the wavelength, and a value for a range is a mean over photon energy. The dip is the lowest clear local minimum from 390 to 750 nm, and its place is only rough.", "These are the figures of the magnetic order that is given, and can change much with that order. The plasma energy and colour can be far off if the moments are false.", "The lowest plasmon is taken as the first energy at which ε₁ rises through zero with an ε₂ under 2, or under 5 if that zero is sharp. The strongest peak of energy loss can lie far higher. Over 8 eV ε₁ often grazes zero, so the plasmon can be many eV wide, and another zero could have counted. Its energy hasn't been tested against measurement."], "caution": "The crystal's structure or ground state is in some doubt; see the notes after the results.", "values": {"unscreened_plasma_energy_of_free_electrons_eV": 3.55, "polarisation_of_plasmon_and_onset": "none, as they are those of the mean ε", "lowest_plasmon_eV": 14.89, "interband_onset_eV": null, "reflectance_percent": {"450 nm": 33, "550 nm": 33, "633 nm": 38, "650 nm": 41}, "permittivity_at_633_nm": {"ε1": 0.15, "ε2": 8.5}, "dip_in_reflectance": {"wavelength_nm": 520, "reflectance_percent": 31}, "interband_ε2": {"0.5 eV": 28, "0.75 eV": 21, "1 eV": 21, "1.25 eV": 15, "1.5 eV": 14, "2 eV": 8.0, "3 eV": 9.7, "5 eV": 7.6}, "colour_CIELAB": {"L*": 64, "a*": 5, "b*": 0, "C*": 5}, "sunlight_absorbed_by_an_opaque_piece_percent": 52, "daylight_through_a_10_nm_film_percent": 48, "width_of_hyperbolic_range_eV": 0.0, "absorption_of_a_small_sphere_in_water_um2_per_um3": {"400 to 700 nm": 17, "700 to 1350 nm": 9.5}, "mean_interband_ε2_from_800_to_2500_nm": 18}, "structure": {"cell": {"a": 4.928, "c": 4.577}, "sites": [["Y", "2e", 0, 0.5, 0.5], ["Sc", "1a", 0, 0, 0], ["C", "1b", 0, 0, 0.5], ["Bi", "1c", 0.5, 0.5, 0]], "relaxed_in": "r²SCAN", "starting_structure": "a calculated one from the Alexandria database"}, "ground_state": {"method": "r²SCAN", "program": "dft", "energy_above_hull_meV_per_atom": 71, "magnetic_order": "antiferromagnetic", "kind_of_order_is_decided_in_this_method": false}, "notes_on_the_results": {"notes": ["The free electrons' plasma energy is 3.55 eV (3.5 across c and 3.6 along c). The mean ε₁ first rises through zero at 1.95 eV, but with an ε₂ of 8.7 that is too damped to count as a plasmon. The lowest zero that is sharp, or has little loss, is the plasmon at 14.89 eV.", "Up to 8 eV, the mean ε₂ of the transitions between bands has local peaks of 14 at 4.3 eV and 4.8 at 7.4 eV. It is already over 1 at 0.3 eV, the lowest energy that is looked at, so no onset is given. A clear window, in which it stays under 1 just above the plasmon, is looked for only where the plasmon lies under 5 eV.", "At 633 nm, by axis, ε is −0.34 + 9.9i across c and 1.2 + 5.9i along c. Depending on the polarisation, it reflects 43% across c and 30% along c, a contrast of 13 points.", "Between 0.5 and 5 eV, a small sphere of it in water absorbs with its most prominent peak at 1.96 eV, where its cross-section for each volume is 20 μm² per μm³ and ε is 1.2 + 5.9i for the polarisation that absorbs most. By 5 eV that cross-section has risen further, to 67. The sphere's plasmon needs ε₁ near −3.5 and a small ε₂.", "From 4.09 eV to 4.24 eV, ε₁ is negative for one polarisation and positive for another, and that is the widest of several such stretches. But to count as hyperbolic it has to be larger in size than ε₂ in both, and no such range is 0.05 eV wide. Within that stretch it comes nearest at 4.16 eV, where ε is −0.53 + 13i across c and 4.3 + 17i along c.", "The remaining notes are on the crystal's structure and ground state.", "The magnetic order is undecided, since the lowest states are too close to rank with confidence. Only some starts reach its moments, and DFT often gives such a metal moments that the real one lacks, so this one's may not be real."]}, "run_times": {"this_property": ["r²SCAN single point with independent-particle optics (10 atoms, 384 k-points, 192-point k-mesh for the optics, 148 bands, k·p interpolation between the k-points, spin-polarised): 43 s on 16 vCPUs (AMD EPYC)."]}}